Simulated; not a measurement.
{"material": "amorphous Si₄₄Ta₃₂Zr₂₄ oxide", "nominal_atomic_percent": {"O": 68.35, "Si": 13.92, "Ta": 10.13, "Zr": 7.59}, "how_its_cells_were_made": "The learned potential PET-MAD-S 1.6 cooled 6 melts of about 99 atoms (starting temperature 4100 to 4500 K) at 91 to 99 K/ps, with its pressure corrected to DFT's, to 45% of their starting temperature, and then to 300 K in a few ps. VASP, in r²SCAN+rVV10 without spin, then relaxed each glass's atoms and volume at 0 K. Springs kept the hot anions from pairing. So fast a quench leaves more disorder than a real glass has, and the composition may really crystallise or unmix.", "cell": "Number 5 of 6. One cell's values scatter about the glass's.", "atoms_in_the_cell": {"O": 67, "Si": 13, "Ta": 10, "Zr": 8}, "structure": {"method": "A learned potential's quench, last relaxed in r²SCAN+rVV10 by our DFT code.", "cubic_cell_side_angstrom": 11.12, "positions_angstrom": {"O": [[3.24, 3.26, 8.0], [10.14, 6.39, 0.89], [9.25, 9.02, 2.43], [9.38, 8.63, 9.96], [0.03, 4.77, 10.15], [8.61, 0.83, 6.72], [2.35, 7.79, 6.53], [10.87, 2.42, 8.78], [9.05, 5.73, 4.32], [6.56, 2.99, 0.44], [4.76, 3.47, 9.88], [7.35, 7.14, 1.57], [4.97, 6.15, 9.36], [8.14, 2.63, 9.35], [8.29, 8.35, 5.1], [6.04, 7.92, 6.4], [6.73, 10.39, 5.67], [1.66, 6.28, 0.27], [6.94, 7.93, 9.98], [6.35, 6.73, 3.94], [10.84, 0.2, 10.54], [6.8, 9.34, 3.0], [6.09, 3.29, 3.0], [9.68, 2.42, 0.64], [7.8, 5.28, 10.3], [4.36, 6.75, 0.75], [4.34, 1.95, 1.62], [10.67, 7.76, 3.92], [1.04, 1.61, 2.45], [10.84, 10.68, 7.71], [3.14, 0.24, 4.19], [0.53, 4.37, 1.74], [7.76, 10.11, 0.32], [4.57, 5.6, 6.4], [8.02, 9.23, 7.6], [8.63, 2.91, 3.57], [1.28, 9.2, 4.75], [6.21, 4.21, 8.01], [0.77, 7.94, 8.53], [6.77, 0.96, 2.06], [10.53, 6.52, 6.37], [0.13, 3.51, 4.23], [2.45, 5.79, 8.36], [4.26, 8.66, 4.0], [1.48, 9.34, 10.79], [5.12, 9.15, 0.76], [2.59, 8.23, 1.8], [2.85, 5.65, 2.48], [5.72, 10.01, 9.09], [10.13, 10.47, 5.19], [6.76, 1.76, 5.06], [2.89, 3.09, 3.58], [2.92, 10.88, 1.4], [2.19, 2.71, 10.17], [3.37, 8.26, 8.97], [9.57, 4.0, 6.24], [10.93, 1.64, 5.96], [1.53, 5.83, 4.64], [7.94, 6.09, 6.72], [0.97, 3.9, 6.75], [4.01, 10.43, 7.0], [6.84, 4.33, 5.17], [9.56, 0.31, 2.76], [6.06, 0.97, 7.52], [4.03, 0.92, 9.17], [0.72, 9.96, 2.16], [8.59, 0.19, 9.34]], "Si": [[2.84, 6.71, 1.26], [3.58, 2.44, 9.42], [5.91, 2.31, 1.74], [7.07, 0.75, 6.25], [10.14, 0.33, 6.49], [7.27, 8.94, 6.18], [2.25, 7.42, 8.19], [1.95, 9.62, 1.16], [9.24, 5.55, 5.92], [7.15, 3.08, 4.21], [10.96, 3.25, 5.85], [4.91, 11.12, 8.15], [0.26, 5.44, 0.46]], "Ta": [[0.78, 7.32, 5.39], [4.42, 4.88, 8.16], [7.71, 9.69, 9.41], [10.69, 9.7, 3.57], [2.87, 1.22, 2.64], [6.83, 3.77, 9.82], [7.87, 10.55, 2.06], [6.28, 6.08, 5.71], [1.68, 4.4, 3.32], [9.78, 1.63, 10.03]], "Zr": [[5.32, 8.08, 2.37], [1.18, 3.87, 8.76], [8.44, 6.97, 11.06], [10.2, 2.28, 2.54], [11.11, 9.59, 9.44], [3.27, 9.65, 5.3], [4.92, 8.05, 10.2], [8.39, 7.35, 3.4]]}}, "density": {"method": "The volume that VASP's r²SCAN+rVV10 gave after the learned potential's quench.", "known_error": "It was 4% from the measured density (root mean square) in 45 oxide glasses and dense films.", "g_per_cm3": 4.8}, "thermal_conductivity": {"method": "Calculated by the harmonic theory of Allen and Feldman, in r²SCAN+rVV10 without spin, by our plane-wave PAW DFT code. That relaxed the cell's atoms again at its volume, to 0.003 eV/Å, and found its force constants by perturbation theory, at 500 eV and Γ. They were interpolated to 4×4×4 wavevectors, with the long-ranged forces of the Born charges. A mode's diffusivity sums its couplings to the others by the heat flux, and we gave that sum's delta function a Gaussian's standard deviation of 1.3 meV, which is four spacings of the lower half of the modes. The modes have Bose–Einstein statistics, and the structure is frozen at every temperature. Anharmonicity, the long free paths of sound waves, any electrons' heat and a film's interfaces are left out.", "known_error": "It usually reads low, and it failed its check on films. For about 55 bulk oxide glasses at room temperature, it gave a median 0.8 of the measured value, and 0.65 to 1.1 for eight in ten. About a quarter of those were measured as diffusivities, which we multiplied by our own heat capacities. For 19 oxide and nitride films the median was 0.8 too, but that range was 0.5 to 1.6, and it predicted the changes between one laboratory's films no better than assuming none. In–Zn and In–Ga–Zn oxides read 0.45 to 0.75, and no oxide of Hf or Zr could be checked. Other temperatures are nearly unchecked, and the cold values can be much lower still, as Si₃N₄'s was at 100 K.", "at_300_k_w_per_m_k": 0.686, "along_x_y_and_z_at_300_k_w_per_m_k": [0.622, 0.775, 0.661], "by_temperature_w_per_m_k": {"100 K": 0.375, "150 K": 0.495, "200 K": 0.578, "250 K": 0.639, "300 K": 0.686, "400 K": 0.751, "500 K": 0.792, "600 K": 0.819}}, "dielectric_response": {"method": "Perturbation theory in r²SCAN+rVV10 by our DFT code, on a shifted 2×2×2 mesh, with the ions' part from the harmonic modes at Γ. One soft mode can dominate that part in a cell.", "known_error": "These weren't themselves checked against measurements. In 356 oxide cells both constants were a median 2% above those of a method in VASP, whose static constant erred by about 25% against measured oxides. That one was 1.6 to 1.8 times too high for five of nine films with much La or Zr, and only 0.4 to 0.6 of the four highest measured constants, those of Nb₂O₅, SrTa₂O₆, LaLuO₃ and a bismuth borate.", "electronic_dielectric_constant": 3.34, "static_dielectric_constant": 10.4, "mean_born_charges_e": {"O": -2.11, "Si": 3.67, "Ta": 5.41, "Zr": 4.98}}, "run_times": ["r²SCAN+rVV10 relaxation, perturbation theory with a field and Allen–Feldman sums in our DFT code (98 atoms): 465 s on 16 vCPUs (AMD EPYC)."]}